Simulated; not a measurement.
{"formula": "Ca6Sb2AsP", "space_group": "P2_1/c", "property": "point defect", "of": {"defect": "Sb on As's site"}, "method": {"name": "r²SCAN+rVV10 supercell at one k-point, searched from several starting structures in PBEsol, corrected for its size, and set against HSE06's band edges", "program": "VASP 6.6.1, with our DFT code for the band edges and the permittivity, and pydefect 0.10.1 for the correction", "known_error": "This sort of defect wasn't checked systematically, but donors' levels deeper than 0.1 eV were 0.4 eV from measured ones on average, and anion vacancies' 0.6 eV, and localised holes were up to 0.8 eV too deep; formation energies were 0.5 eV off for Schottky and Frenkel pairs, nearly all in halides, and a like calculation of neutral oxygen vacancies was 0.8 eV off."}, "notes": ["Charges from +2 to −2 were calculated, in a supercell of 60 atoms whose images lie 10.8 Å apart. There, at one mean-value k-point, away from Γ, VASP relaxed 16 defect structures with PBEsol, and then, with r²SCAN+rVV10, the best at each charge that the defect held. A relaxation stops, often at its first step in the second functional, once it is predicted to gain under 4 meV more in the first or 8 meV in the second, and that gain is counted. One that runs out of steps may have up to 50 meV left. The size correction (after Kumagai and Oba) uses a static permittivity of 16 to 28 by axis.", "The remaining notes are on the crystal's structure and ground state.", "The gap in r²SCAN+rVV10 is typically 20 to 30% too narrow, by our tests."], "caution": "Some of these results are doubtful; see the notes after them.", "values": {"host_band_gap_eV": 1.69, "stable_charges": [1, 0], "transition_levels": [{"charges": "+1/0", "above_valence_band_eV": 0.13, "below_conduction_band_eV": 1.57}], "formation_energy_with_fermi_level_at_valence_band_top_eV": {"+2": 0.73, "+1": 0.52, "0": 0.64}, "formation_energy_with_fermi_level_in_mid_gap_eV": 0.64, "growth_for_these_energies": {"favours_the_defect": "most", "chemical_potentials_from_elements_at_0_K_eV": {"Sb": -1.34, "As": -1.74}, "in_equilibrium_with": ["the phases into which the crystal would decompose, in its place", "solid Ca₃As₂ from our own calculations", "solid Ca₁₆Sb₁₁ from Alexandria", "solid Ca₅Sb₂As (structure by analogy)"]}, "unpaired_electrons": {"+1": 1, "0": 0}}, "structure": {"cell": {"a": 7.446, "b": 7.862, "c": 12.933, "beta": 125.13}, "sites": [["Ca", "4e", 0.1357, 0.1926, 0.4413], ["Ca", "4e", 0.251, 0.6976, 0.4402], ["Ca", "4e", 0.3712, 0.0525, 0.2526], ["Sb", "4e", 0.2296, 0.0696, 0.7498], ["As", "2a", 0, 0, 0], ["P", "2d", 0.5, 0, 0.5]], "relaxed_in": "r²SCAN+rVV10", "starting_structure": "a calculated one from the Alexandria database"}, "ground_state": {"method": "r²SCAN+rVV10", "program": "our DFT code", "energy_above_hull_meV_per_atom": 13, "magnetic_order": "none"}, "notes_on_the_results": {"notes": ["Aligned by the mean electrostatic potential, HSE06's valence-band top lies 0.17 eV below r²SCAN+rVV10's, and its conduction-band bottom 0.10 eV above r²SCAN+rVV10's, whose gap is 1.43 eV with the supercell's settings. These values leave out spin–orbit coupling, which narrows the ground state's gap by 0.07 eV. Unless it is said below, a deep level stays put while those edges move, so its depth changes by that edge's shift.", "At the level (+1/0) the hole is localised on a pair of Sb that were 4.35 Å apart. Its energy is taken from the orbital that it empties, in the distorted cell with that orbital filled, since r²SCAN would spread it out, and moves with the valence-band top from r²SCAN to HSE06. In our tests holes that spread this far over their neighbours came out 0.2 to 0.3 eV too deep in a cell of the usual size.", "At a charge of 0, it has 6 Ca at 2.99 Å, where As had 6 Ca at 2.84 to 2.88 Å. At a charge of +1 the defect has the localised hole. It is shared by two Sb, which close from 4.35 to 4.08 Å and hold 34% and 18% of its orbital.", "At a charge of +2 it or the atoms near it can rearrange, but the best such structure that was found misses being stable by 0.22 eV where it comes nearest: it has 6 Ca at 3.05 to 3.12 Å and 2 Sb at 3.52 to 3.63 Å, where As had 6 Ca at 2.84 to 2.88 Å, and 2 Sb atoms have moved 0.7 to 0.8 Å towards the defect's site.", "These energies put the crystal 13 meV per atom above its competing phases of other formulas, which is within the functional's error, so it is taken as level with them, which narrows the chemical potentials' range or fixes them.", "These further numbers aren't settled. The distortion that traps the hole costs 0.32 eV, so that its light would peak at 1.24 eV.", "At a charge of +1 the hole is no deeper than so loose a carrier can come out too deep, so it may not be localised at all. An electron that might trap itself beside it wasn't sought. Only the nearest neighbours are listed, so longer bonds may be left out."]}, "run_times": {"this_property": ["Our DFT code, r²SCAN single point (20 atoms, 18 k-points): 20 s on 4 vCPUs (AMD EPYC).", "Our DFT code, r²SCAN single point (20 atoms, 72 k-points): 15 s on 16 vCPUs (AMD EPYC).", "Our DFT code, r²SCAN single point with band energies (20 atoms, 18 k-points, bands at 53 k-points): 15 s on 16 vCPUs (AMD EPYC).", "Our DFT code, r²SCAN single point with band energies (20 atoms, 18 k-points, bands at 5 k-points): 20 s on 4 vCPUs (AMD EPYC).", "Our DFT code, HSE06 single point (20 atoms, 24 k-points): 3.8 min on 32 vCPUs (AMD EPYC).", "Our DFT code, r²SCAN single point with band energies (20 atoms, 36 k-points, bands at 4 k-points): 11 s on 16 vCPUs (AMD EPYC).", "Our DFT code, r²SCAN DFPT Γ-point phonons, permittivity and Born charges with their ground state (20 atoms, 36 k-points, further k-points of its own for the field's response): 3.1 min on 16 vCPUs (Intel Xeon).", "pydefect, finite-size charge corrections, 19 runs: 2 to 6 s each on 4 vCPUs (AMD EPYC), summing to 62 s.", "Its runs, timed or not, include those on the perfect crystal, and any on an element, but not those behind its hull of competing phases."]}}